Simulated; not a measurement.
{"formula": "FeZn3", "space_group": "P4/mmm", "property": "magnetocrystalline anisotropy and orbital moments", "method": {"name": "r²SCAN with spin–orbit coupling, in the projected form, by second variation, summed by tetrahedra", "program": "dft", "known_error": "On 20 ferromagnetic metals in our tests, given their measured structures and orders, it had the measured easy direction for 16 and the anisotropy constant within a factor of two for 10, but another order can reverse its sign. r²SCAN has no unique form for spins that can tilt. On 60 random magnets with small cells, in the DFT code but with smearing, older PAW data and coarser k-meshes, the spin–orbit part in its multicollinear form, which we trust less, differed from the projected form's by a median of 21%, and had the other sign for 6. In the projected form, second variation came within 10% of self-consistent runs for 56 of the 58 of those that had both."}, "notes": ["These values belong to the calculated collinear order, which may well not be the real one, and another order would have others.", "The anisotropy field is 2K/M, the magnetic hardness is √(K/μ₀M²), and the bound on the energy product is for a coercivity as large as that field.", "The anisotropy is for 0 K, and includes the dipolar energy. We haven't tested the orbital moments against measurements.", "An element's sites are numbered as they come in the structure.", "The remaining notes are on the crystal's structure and ground state.", "r²SCAN puts the magnetic metals Cr, Fe and Co too low in energy beside many of their compounds, so one that has been made can seem unstable, most of all where that element is among its competing phases.", "r²SCAN can give a metal moments that are too large, or that the real one lacks, and can choose the wrong order."], "caution": "The crystal's structure or ground state is in some doubt; see the notes after the results.", "structure": {"cell": {"a": 2.625, "c": 7.703}, "sites": [["Fe", "1a", 0, 0, 0], ["Zn", "1b", 0, 0, 0.5], ["Zn", "2h", 0.5, 0.5, 0.2424]], "relaxed_in": "r²SCAN", "starting_structure": "a calculated one from the Alexandria database"}, "values": {"anisotropy_constant_MJ_per_m3": 0.064, "anisotropy_energy_meV_per_magnetic_atom": 0.021, "easy_axis": "c", "direction_is_clear_of_the_k_point_error": true, "anisotropy_field_T": 0.27, "magnetic_hardness_parameter": 0.48, "bound_on_the_energy_product_kJ_per_m3": 67, "spin_magnetisation_T": 0.58, "orbital_moments_μB": {"spins along c": {"Fe": 0.052}, "spins along a": {"Fe": 0.058}}}, "ground_state": {"method": "r²SCAN", "program": "dft", "energy_above_hull_meV_per_atom": 25, "magnetic_order": "ferromagnetic", "kind_of_order_is_decided_in_this_method": false}, "notes_on_the_results": {"notes": ["Spin–orbit coupling is added to the collinear state by second variation. In r²SCAN the spin moments within atomic spheres are Fe 2.82, Zn2 −0.04 μB.", "The easy axis is c. Spins at right angles to it, along a, cost 0.0210 meV per magnetic atom more, so K = 0.064 MJ/m³, to within about 0.013 from the k-points and how they are summed.", "In meV per magnetic atom, the energy along a less that along c is made of +0.124 from spin–orbit coupling in second variation with smearing, −0.001 from removing the smearing and −0.102 from the dipolar fields between the atoms (without a sample's shape). Half the change in each element's spin–orbit energy is Fe +0.109, Zn +0.012. That splits what two elements cause together equally between them, and would add up to the first part if second order were exact.", "Orbital moments are means over a site's atoms, projected on orthogonalised (Löwdin) atomic orbitals, in second variation, and positive where parallel to the atom's spin.", "The dipolar part is summed over the spin density of the run without spin–orbit coupling. It leaves out each atom's field on itself, taking an atom to be all the points that lie nearest to it. With touching spheres as the atoms, it would be −0.101 meV per magnetic atom, in place of −0.102.", "In its projected form, r²SCAN sees the spin density only along the direction that is being tested, so a tilt of the spins away from that direction has no exchange field.", "The finest k-mesh has 7,840 points. The directions' energies are summed on it by tetrahedra, which have no smearing but converge more slowly with the k-mesh. The density, the spin and orbital moments and the elements' shares have a Gaussian smearing of 0.1 eV. The PAW data and the cutoff, of 561 eV, are the defaults of the DFT code.", "The remaining notes are on the crystal's structure and ground state.", "Another structure of this formula, one built by analogy in space group Pm-3m, lies 23 meV per atom below the crystal.", "The magnetic order is undecided, since the lowest states are too close to rank with confidence."]}, "run_times": {"this_property": ["r²SCAN single point (4 atoms, 980 k-points, spin-polarised): 7 s on 4 vCPUs (Intel Xeon).", "NumPy and SciPy, dipolar sum over the spin density: 1 s on 4 vCPUs (Intel Xeon).", "r²SCAN single point with force-theorem magnetic anisotropy, continued from the converged state (4 atoms, 980 k-points, 7,840-point k-mesh for the non-self-consistent bands, spin-polarised): 85 s on 4 vCPUs (Intel Xeon).", "Together these used 6.2 vCPU-minutes."]}}